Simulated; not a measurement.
{"material": "monolayer SnS₂ on Fe(100)", "family": "contacts to monolayer semiconductors", "design": {"channel": "SnS2", "contact": "Fe", "face": "(100)"}, "method": "r²SCAN+rVV10 with PAW at 420 eV and 0.1 eV of Gaussian smearing relaxes one sheet on a slab at least 6.5 Å thick, from a structure that the learned potential PET-MAD has chosen and relaxed. A metal's values are the mean of two thicknesses. The free sheet's band edges are HSE06's, with spin–orbit shifts from r²SCAN in VASP.", "check_against_measurements": {"summary": "Against published spectra of 18 monolayers on clean conductors (such as those of Bruix et al.), hole barriers were 0.20 eV off (root mean square, and 0.64 at worst), and the change from one channel to another 0.13 eV off, while three monolayer transistors' electron barriers (Xing et al. and Liu et al.) were 0.16 to 0.63 eV under the calculated ones. The change from one contact to another is much less sure: in those spectra it was 0.23 eV off, no better than predicting no change (0.20), and in devices, mostly of thicker flakes that were calculated as one sheet, it was 0.34 eV off against 0.42, a gain that rests on one laboratory's series, with only 5 of 14 large calculated changes measured at half their size or more. One more measured contact gave no result, as its relaxation didn't settle. A later comparison, with one spectrum each of MoSSe, WSSe, PtTe₂, phosphorene, arsenene and PbI₂ (such as that of Sakano et al.), was worse: their hole barriers were 0.38 eV off (0.73 for phosphorene), and a change of channel 0.41 eV, against 0.73 for predicting none. Beyond those, only the dichalcogenides of Mo and W, PtSe₂, InSe and GaSe were compared. The other properties, the metallic compounds and most of the other contacts weren't.", "properties": {"electron barrier": {"bar": "missed, with an error of 0.23 eV in a change of contact in spectra, against 0.20 for predicting no change, though it met the bar in devices and, over all the spectra, for a change of channel", "least_change_taken_as_resolved": "0.45 eV"}, "hole barrier": {"bar": "missed, with an error of 0.23 eV in a change of contact in spectra, against 0.20 for predicting no change, though it met the bar in devices and, over all the spectra, for a change of channel", "least_change_taken_as_resolved": "0.45 eV"}}, "failed": {"a barrier's change between two contacts, against spectra": "an error in a change of 0.23 eV, against a bar of 0.40 and 0.20 for predicting no change, though it beat that against devices"}}, "no_result": "The atoms were still rearranging after 10 steps of relaxation.", "run_times": ["starting structure from the learned potential PET-MAD, 2 runs (138 to 155 atoms): 202 to 241 s each on 16 vCPUs (AMD EPYC).", "r²SCAN+rVV10 relaxation in our DFT code, 6 runs (138 to 155 atoms): 5,472 to 6,483 s each on 60 vCPUs (AMD EPYC, Intel Xeon)."]}